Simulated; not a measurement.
{"formula": "RbCr2F12", "space_group": "P1", "property": "a calculation that gave no result", "of": {"calculation": "the peeling of one layer"}, "method": {"name": "the peeling of one layer, for the crystal as relaxed in r²SCAN+U+rVV10 (U = 1 eV on Cr)", "program": "The DFT code for the ground state"}, "notes": ["The remaining notes are on the crystal's structure and ground state.", "The crystal's structure is within 0.1 Å of space group P-1.", "r²SCAN+U+rVV10 can choose the wrong magnetic order, or give one to a crystal that really has none."], "caution": "Some of these results are doubtful; see the notes after them.", "structure": {"cell": {"a": 4.846, "b": 4.826, "c": 8.802, "alpha": 78.54, "beta": 93.55, "gamma": 82.82}, "sites": [["Rb", "1a", 0, 0, 0], ["Cr", "1a", 0.3864, 0.6856, 0.7154], ["Cr", "1a", 0.6101, 0.3168, 0.2831], ["F", "1a", 0.3416, 0.1713, 0.3735], ["F", "1a", 0.1806, 0.0171, 0.681], ["F", "1a", 0.2396, 0.6144, 0.5479], ["F", "1a", 0.469, 0.2444, 1.1055], ["F", "1a", 0.4083, 0.6544, 0.2371], ["F", "1a", 0.5272, 0.7626, 0.8922], ["F", "1a", 0.5885, 0.3506, 0.7655], ["F", "1a", 0.8158, -0.0168, 0.3176], ["F", "1a", 0.7598, 0.3882, 0.4497], ["F", "1a", 0.873, 0.4638, 0.1747], ["F", "1a", 0.6562, 0.8277, 0.6223], ["F", "1a", 1.1216, 0.5387, 0.8239]], "relaxed_in": "r²SCAN+U+rVV10 (U = 1 eV on Cr)", "starting_structure": "a guess, made by putting other elements into another crystal's structure, and relaxing or resizing it with learned potentials"}, "ground_state": {"method": "r²SCAN+U+rVV10", "program": "dft", "energy_above_hull_meV_per_atom": 12, "magnetic_order": "ferromagnetic", "kind_of_order_is_decided_in_this_method": false}, "notes_on_the_results": {"notes": ["Those differ slightly, which adds to the error of any difference between the runs, and can by itself fail a check.", "One of the crystal's layers was to be taken out into vacuum, but its electrons with a U went into other orbitals than they fill in the crystal.", "The remaining notes are on the crystal's structure and ground state.", "The crystal's relaxation moved far from the starting structure.", "The magnetic order is undecided, since the lowest states are too close to rank with confidence.", "The ground state's Fermi level lies about 0.2 eV above a gap of about 1.5 eV, with 1 electron between them for every 15 atoms, and about 0.1 eV below a gap of about 0.4 eV, with 1 hole between them for every 15 atoms.", "The crystal comes out as a metal with its U, which suits insulators: a U favours moments, and an order of charges or orbitals that would open a gap can be missed."]}, "run_times": {"this_calculation": ["r²SCAN+U+rVV10 single point, 2 runs (15 atoms, spin-polarised): 2.3 min (1,152 k-points) and 3.0 min (144 k-points, cell with vacuum) on 16 vCPUs.", "r²SCAN+U+rVV10 single point (15 atoms, 144 k-points, spin-polarised, cell with vacuum): 6.4 min on 32 vCPUs (AMD EPYC).", "Together these used 4.8 vCPU-hours."]}}